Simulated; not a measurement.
{"formula": "Al8Ge", "space_group": "I4/mmm", "property": "surface energy and work function", "of": {"face": "(3 0 1)", "termination": "Al8Ge, with Al8Ge at 2.32 Å beneath it as cut"}, "method": {"name": "r²SCAN on a slab", "program": "dft", "known_error": "In our r²SCAN tests, work functions were 0.2 eV too low on average and up to 0.7 (37 faces of 16 crystals), and five elements' mean surface energies within 21% of measurement; compounds' are untested."}, "notes": ["The surface stress is rough: in our test on one face of a metal, it went from 0.8 to 1.9 N/m with the mesh and the thickness.", "The cut breaks 33.5 Al–Al (2.80 to 2.86 Å) and 9.6 Al–Ge (2.84 to 2.85 Å) bonds per nm², for the two new faces together.", "The slab is bare and stoichiometric. A learned potential (PET-OMat) chose its cut and starting positions, from which r²SCAN relaxed it. A reconstruction may have been missed, and no other thickness was tried."], "values": {"surface_energy_J_per_m2": 0.84, "work_function_eV": 4.14, "tensile_surface_stress_averaged_over_directions_N_per_m": 2.1, "outer_atoms_move_out_from_slab_middle_A": {"Al": 0.06, "Ge": 0.12}}, "structure": {"cell": {"a": 8.491, "c": 4.024}, "sites": [["Al", "8h", 0.3313, 0.3313, 0], ["Al", "8i", 0.335, 0, 0], ["Ge", "2a", 0, 0, 0]], "relaxed_in": "r²SCAN", "starting_structure": "a calculated one from the Alexandria database", "slab": {"atoms": 45, "thickness_A": 11.6, "surface_cell": {"a": 8.51, "b": 8.51, "gamma": 59.8}}}, "ground_state": {"method": "r²SCAN", "program": "dft", "energy_above_hull_meV_per_atom": 68, "magnetic_order": "none"}, "run_times": {"this_property": ["The learned potential PET-OMat, first guess at the structure, which DFT may not use (9 atoms): 9 s on 4 vCPUs (Intel Xeon).", "The learned potential PET-OMat, screening and relaxations of candidate slabs, 3 runs (at most 112 atoms): from 68 s (1 face) to 5.4 min (13 faces) on 16 vCPUs (AMD EPYC), summing to 8.2 min.", "r²SCAN relaxation in a fixed cell, 4 runs (cell with vacuum): from 19 s (45 atoms, 25 k-points, 4 steps) to 45 s (54 atoms, 20 k-points, 5 steps) on 16 vCPUs (AMD EPYC), summing to 2.3 min.", "r²SCAN relaxation in a fixed cell, 2 runs (27 atoms, cell with vacuum, 4 steps): 37 s (45 k-points) and 2.4 min (81 k-points) on 4 vCPUs.", "r²SCAN single point, 6 runs: from 32 s (9 atoms, 1,372 k-points) to 2.2 min (45 atoms, 49 k-points, cell with vacuum) on 4 vCPUs, summing to 8.4 min.", "r²SCAN single point, 6 runs: from 23 s (18 atoms, 770 k-points) to 64 s (54 atoms, 56 k-points, cell with vacuum) on 16 vCPUs (AMD EPYC), summing to 4.3 min.", "Together these used 4.7 vCPU-hours.", "These runs were for 6 cuts of its faces together."]}}